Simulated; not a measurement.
{"fragment": "NH3", "formula": "H3N", "face": "Ni₂Al₃(10-11)", "about": "Part of a network of reactions for the thermal atomic layer deposition of Ni2Al3 on itself. The slab was cut from the crystal at rev-vdW-DF2's lattice (a = 4.023, c = 4.895 Å), and is 8.5 Å thick, with its lowest 56% of atoms held and Al outermost. In rev-vdW-DF2 it had the lowest surface energy of 27 endings of 9 low-index faces that aren't polar, each in its smallest cell, at chemical potentials midway between those of the film's equilibria with its two neighbouring solids. In rev-vdW-DF2's tests of this slab with Cl, CO and an adatom, a finer k-mesh than the energies' moved an energy of adsorption by up to 0.01 eV (0.9%), a wider cell (where the site was the same) by 0.01 eV (0.9%), and more held layers by 0.04 eV (2.9%), where the percentages are of those energies' mean size.", "method": "Plane-wave PAW DFT. rev-vdW-DF2 made the structures and vibrations, from starts that learned potentials proposed, and r²SCAN+rVV10, optB88-vdW and RPBE are single points on those structures. optB88-vdW is close kin to rev-vdW-DF2, so their agreement shows little, and RPBE has no dispersion, so it binds large fragments too weakly. A star marks what is adsorbed. Each fragment is alone in its cell on a clean face, where a film that grows is crowded and rough. Energies are electronic, with no zero-point energy unless they say so. The slab is Al60Ni30, with its lowest 50 atoms held, in a cell of 1.21 nm² by 25 Å, with a dipole correction. Its k-mesh is 2×2 shifted for structures and 3×3 for energies, which are extrapolated from a Gaussian smearing of 0.2 eV. Each energy had a search for lower electronic states. rev-vdW-DF2's also tested for a magnet, and the other methods have spin only where it found one. Free molecules and solids were relaxed in rev-vdW-DF2 too, in cells and meshes of their own, and each method has one cutoff for them and the slab. Atoms count as bonded within 1.22 times the sum of their covalent radii plus 0.1 Å, and hollows of different stacking aren't told apart. Wavenumbers are with the slab held still, so by the reduced mass the stretch of a bond to one of its atoms is too low, by up to about half where that atom is much the lighter.", "search": "The learned potential PET-MAD relaxed 32 starts, which were made by docking it at random sites. It then tried 16 changes to the lowest. Another learned potential relaxed 96 more starts. DFT relaxed 2 of the proposed structures.", "known_errors": ["Against 9 binding energies of H, O and small molecules on Ru, Rh and Ir, derived from measurements, the mean absolute error was 0.33 eV (29% of the mean size) in rev-vdW-DF2, 0.49 (43%) in r²SCAN+rVV10, 0.33 (29%) in optB88-vdW and 0.29 (25%) in RPBE. In rev-vdW-DF2, all of them were too strong. RPBE's error is mostly that of NH₃ and two alkanes, which it binds too weakly or not at all. In rev-vdW-DF2, 7 differences between them of over 0.2 eV (0.61 on average) were 25% off, and 100% had the right sign. So rev-vdW-DF2 missed our pass mark (0.2 eV and 25%, with differences under 50% off and 85% right in sign). Trends between faces are barely tested. No measured case had a halogen, a precursor or a large ligand, or was on Mo or a compound.", "A random 75 early fragments were searched again, about three times as hard and from another seed. In rev-vdW-DF2 that found a state over 0.1 eV lower (3% of a mean formation energy) in 6 of them, by at most 0.8 eV. The larger ones among them had had about 50 to 65 starts on PET-MAD, where later ones have 112."], "adsorption_energy_eV": {"reaction": "NH3(g) → NH3*", "rev-vdW-DF2": -1.12, "r²SCAN+rVV10": -1.23, "optB88-vdW": -1.12, "RPBE": -0.77, "range": "0.46 eV, 43% of their mean size (0.11 eV without RPBE)", "signs": "agree"}, "desorption": {"about": "Whole, by detailed balance with an ideal gas, assuming that every collision sticks with no barrier, on 15 sites a nm². It may react sooner. The adsorbate's atoms vibrate harmonically on a rigid slab, with imaginary modes and those under 50 cm⁻¹ raised to that, which understates the entropy of what is loosely bound.", "°C": [200, 300, 400], "rev-vdW-DF2_zero_point_change_on_adsorbing_eV": 0.1, "free_energy_of_adsorption_at_10_Pa_eV": {"rev-vdW-DF2": [0.0, 0.21, 0.42], "r²SCAN+rVV10": [-0.12, 0.1, 0.31], "optB88-vdW": [0.0, 0.21, 0.43], "RPBE": [0.35, 0.56, 0.78]}, "log10_rate_constant_per_s": {"rev-vdW-DF2": [4.2, 6.1, 7.4], "r²SCAN+rVV10": [3.1, 5.1, 6.6], "optB88-vdW": [4.3, 6.1, 7.4], "RPBE": [8.0, 9.2, 10.0], "range": [4.9, 4.1, 3.4], "range_without_RPBE": [1.2, 1.0, 0.8]}}, "in_rev-vdW-DF2": {"bonded": "N to 1 Al", "bonds_to_the_slab_Å": {"N1–Al(s)": [2.07]}, "own_bonds_Å": {"N1–H2": 1.03, "N1–H3": 1.03, "N1–H4": 1.03}, "bader_charge_e": -0.08, "bader_charges_e": {"N1": -1.23, "H2": 0.38, "H3": 0.38, "H4": 0.38}, "work_function_eV": {"clean": 3.87, "with_it": 3.27}, "largest_move_of_a_slab_atom_Å": 0.23, "wavenumbers_cm-1": "47 110 114 319 604 607 1205 1561 1574 3270 3377 3408", "structure_Å": "N1 0.00 0.00 2.16; H2 0.60 0.82 2.36; H3 -0.92 0.17 2.59; H4 0.42 -0.82 2.62; Al(s) -0.17 -0.30 0.12"}, "run_times": ["a search for a fragment's poses with the learned potential PET-MAD (94 atoms): 107 s on 16 vCPUs (AMD EPYC).", "relaxations with a learned potential, and not DFT (94 atoms): 8 s on one shared H100.", "rev-vdW-DF2 relaxation of a slab, 3 runs (90 to 94 atoms): 31 to 219 s each on 16 vCPUs (AMD EPYC, Intel Xeon).", "rev-vdW-DF2 single point on a slab, with a search for lower electronic states, 3 runs (90 to 94 atoms): 43 to 650 s each on 16 vCPUs (Intel Xeon).", "r²SCAN+rVV10 single point on a slab, with a search for lower electronic states, 2 runs (90 to 94 atoms): 123 to 135 s each on 16 vCPUs (AMD EPYC).", "optB88-vdW single point on a slab, with a search for lower electronic states, 2 runs (90 to 94 atoms): 32 to 40 s each on 16 vCPUs (AMD EPYC).", "RPBE single point on a slab, with a search for lower electronic states, 2 runs (90 to 94 atoms): 42 to 60 s each on 16 vCPUs (AMD EPYC, Intel Xeon).", "rev-vdW-DF2 force constants of an adsorbate by finite differences in the DFT code (94 atoms): 394 s on 16 vCPUs (AMD EPYC)."]}